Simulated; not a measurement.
{"formula": "Y2Au5F21", "space_group": "P2/c", "property": "dielectric response", "method": {"name": "r²SCAN perturbation theory, at 0 K", "program": "dft", "known_error": "In our tests against measurements, in r²SCAN, electronic permittivities under 5, in transition metals' compounds, were typically 10% off (4 crystals), and static ones under 20 were 4% off (85, mostly measured at room temperature)."}, "notes": ["The indices and the reflectance, at normal incidence, hold well below the gap and above the vibrations, and the polarisability is by Clausius and Mossotti's relation. A single permittivity is a mean over directions, and the single index and the reflectance follow from the mean electronic permittivity. The principal indices are listed lowest first, and the birefringence is their spread.", "Tensors have x along a and y in the plane of a and b, and a Born tensor is that of the atom at its site's listed position, with a row for each direction of the field. An element's sites are numbered in the structure's order.", "The listed frequencies are harmonic, at Γ and transverse, with each degenerate set given once, and a negative one is imaginary. Stability away from Γ wasn't calculated.", "The values leave out spin–orbit coupling.", "The remaining notes are on the crystal's structure and ground state.", "In our tests on compounds of Rh, Ir, Pd, Pt or Au with oxygen or a halogen, the gap in r²SCAN was typically 30 to 50% narrower than HSE06's, which may itself be too wide.", "With spin–orbit coupling a gap in r²SCAN is usually too narrow, so it needn't be nearer the real one than the gap without."], "caution": "Some of these results are doubtful; see the notes after them.", "structure": {"cell": {"a": 9.006, "b": 7.952, "c": 14.763, "beta": 126.43}, "sites": [["Y", "4g", 0.3137, 0.3296, 0.4983], ["Au", "2e", 0, 0.9738, 0.25], ["Au", "4g", 0.1931, 0.4387, 0.7072], ["Au", "4g", 0.3728, 0.1736, 0.0976], ["F", "2b", 0.5, 0.5, 0], ["F", "4g", 0.0342, 0.46, 0.416], ["F", "4g", 0.101, 0.1983, 0.8619], ["F", "4g", 0.1028, 0.1422, 0.369], ["F", "4g", 0.1939, 0.2953, 0.6018], ["F", "4g", 0.1922, 0.4145, 0.311], ["F", "4g", 0.2437, 0.1636, 0.1628], ["F", "4g", 0.3608, 0.417, 0.1056], ["F", "4g", 0.3789, 0.0681, 0.5913], ["F", "4g", 0.4135, 0.3198, 0.8224], ["F", "4g", 0.4826, 0.1739, 0.4621]], "relaxed_in": "r²SCAN", "starting_structure": "a measured one from the Crystallography Open Database"}, "values": {"static_permittivity": 5.7, "electronic_permittivity": 2.66, "ionic_permittivity": 3.04, "refractive_index": 1.63, "principal_refractive_indices": [1.582, 1.649, 1.659], "birefringence": 0.077, "reflectance_below_the_gap": 0.057, "electronic_polarisability_Å3_per_formula_unit": 36.1, "static_permittivity_tensor": [[5.13, 0, -0.05], [0, 6.25, 0], [-0.05, 0, 5.71]], "electronic_permittivity_tensor": [[2.55, 0, -0.09], [0, 2.75, 0], [-0.09, 0, 2.67]], "born_charges_e": [{"site": "Y", "mean": 4.55, "tensor": [[4.57, -0.11, -0.07], [-0.08, 4.48, 0.26], [0.18, 0.04, 4.6]]}, {"site": "Au1", "mean": 2.23, "tensor": [[0.87, 0, -0.06], [0, 3.1, 0], [-0.2, 0, 2.72]]}, {"site": "Au2", "mean": 2.37, "tensor": [[2.19, -0.83, 0.12], [-0.47, 1.98, 0.09], [0.06, 0.06, 2.92]]}, {"site": "Au3", "mean": 2.27, "tensor": [[2.38, -0.21, -0.66], [-0.05, 2.93, 0.13], [-0.65, 0.09, 1.5]]}, {"site": "F1", "mean": -1.22, "tensor": [[-1.56, 0.58, 0.02], [0.55, -1.25, 0.05], [-0.12, 0.1, -0.85]]}, {"site": "F2", "mean": -1.04, "tensor": [[-1.24, 0.49, -0.72], [0.4, -0.7, 0.41], [-0.75, 0.53, -1.19]]}, {"site": "F3", "mean": -0.8, "tensor": [[-0.42, 0.08, -0.05], [0.11, -0.99, -0.47], [0.01, -0.51, -0.98]]}, {"site": "F4", "mean": -1.13, "tensor": [[-0.54, -0.16, -0.16], [-0.19, -1.48, -1.03], [-0.12, -0.88, -1.37]]}, {"site": "F5", "mean": -0.99, "tensor": [[-1.14, 0.24, 0.66], [0.28, -0.69, -0.4], [0.77, -0.3, -1.14]]}, {"site": "F6", "mean": -0.93, "tensor": [[-0.71, -0.3, 0.54], [-0.27, -0.77, 0.64], [0.43, 0.57, -1.31]]}, {"site": "F7", "mean": -0.72, "tensor": [[-1.12, 0, 0.36], [0.02, -0.38, -0.01], [0.36, 0, -0.66]]}, {"site": "F8", "mean": -0.99, "tensor": [[-0.5, 0.07, 0.07], [0.07, -1.91, 0.18], [0.05, 0.13, -0.55]]}, {"site": "F9", "mean": -1.06, "tensor": [[-0.42, -0.25, 0.08], [-0.13, -2.23, 0.43], [0.04, 0.22, -0.53]]}, {"site": "F10", "mean": -0.98, "tensor": [[-0.77, 0.17, -0.66], [0.18, -0.58, 0.45], [-0.71, 0.35, -1.6]]}, {"site": "F11", "mean": -1.05, "tensor": [[-1.94, 0.38, 0.5], [0.38, -0.59, -0.09], [0.5, -0.12, -0.62]]}], "infrared_active_frequencies_cm-1": [23, 25, 38, 40, 42, 48, 57, 63, 71, 72, 73, 76, 77, 84, 92, 96, 98, 110, 115, 118, 122, 126, 131, 133, 138, 145, 146, 153, 153, 159, 160, 162, 171, 190, 194, 196, 196, 212, 215, 224, 225, 225, 233, 233, 237, 238, 249, 251, 253, 254, 255, 258, 261, 274, 283, 285, 294, 301, 302, 305, 334, 336, 485, 485, 547, 551, 554, 560, 564, 569, 572, 575, 580, 586, 587, 592, 601, 606, 611, 614, 616, 619, 632, 657], "permittivity_that_each_adds": [0.13, 0.09, 0.05, 0.0, 0.04, 0.0, 0.01, 0.0, 0.01, 0.01, 0.0, 0.0, 0.02, 0.01, 0.02, 0.02, 0.03, 0.04, 0.02, 0.01, 0.02, 0.17, 0.01, 0.04, 0.0, 0.0, 0.07, 0.01, 0.04, 0.12, 0.01, 0.01, 0.09, 0.26, 0.08, 0.06, 0.02, 0.14, 0.09, 0.01, 0.0, 0.32, 0.06, 0.0, 0.01, 0.03, 0.05, 0.05, 0.05, 0.0, 0.1, 0.0, 0.01, 0.0, 0.0, 0.01, 0.0, 0.02, 0.0, 0.0, 0.0, 0.0, 0.02, 0.01, 0.02, 0.01, 0.02, 0.02, 0.0, 0.11, 0.04, 0.06, 0.0, 0.02, 0.05, 0.03, 0.04, 0.08, 0.01, 0.0, 0.01, 0.0, 0.01, 0.0], "other_optical_frequencies_cm-1": [-10, 32, 33, 37, 48, 54, 58, 63, 65, 71, 72, 75, 78, 80, 87, 88, 89, 95, 106, 114, 117, 119, 120, 130, 136, 145, 148, 150, 152, 158, 174, 175, 179, 186, 196, 203, 211, 213, 214, 222, 224, 228, 230, 236, 237, 246, 246, 256, 258, 259, 263, 267, 273, 279, 283, 292, 293, 295, 295, 309, 310, 542, 544, 551, 553, 556, 569, 570, 571, 581, 587, 589, 590, 602, 604, 607, 610, 616, 620, 635, 661], "highest_polar_longitudinal_frequency_cm-1": 659}, "ground_state": {"method": "r²SCAN", "program": "dft", "energy_above_hull_meV_per_atom": 0, "magnetic_order": "none"}, "notes_on_the_results": {"notes": ["Of the 3.04 that the ions add to the mean permittivity, 0.32 comes from the vibration at 225 cm⁻¹ (kinetic energy 78% F and 13% Au) and 0.26 from that at 190 cm⁻¹ (50% Y, 39% F and 12% Au).", "The lowest optical vibration's kinetic energy is 69% F and 29% Au, and the highest one's 88% F and 12% Au.", "The lowest frequency is too near zero to tell whether the crystal would distort, since for such a vibration a real one under 25 cm⁻¹ can't be told from an imaginary one.", "By site, the lowest vibration's kinetic energy is 20% Au3, 18% F8, 15% F2 and 13% F10.", "The structure's symmetry forbids piezoelectricity.", "The remaining notes are on the crystal's structure and ground state.", "The ground state's band edges weren't searched for again with spin–orbit coupling, so its gap with that may be too wide."]}, "run_times": {"this_property": ["r²SCAN DFPT Γ-point phonons, permittivity and Born charges with their ground state (56 atoms, 24 k-points, further k-points of its own for the field's response): 10 min on 16 vCPUs (AMD EPYC)."]}}